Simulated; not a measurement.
{"formula": "K3(CO3)F", "space_group": "R-3c", "property": "dielectric response", "method": {"name": "r²SCAN perturbation theory, at 0 K", "program": "dft", "known_error": "In our tests against measurements, in r²SCAN, electronic permittivities of main-group and closed-shell compounds were typically 4% too high (65 crystals), and static ones under 20 were 4% off (85, mostly measured at room temperature)."}, "notes": ["The indices and the reflectance, at normal incidence, hold well below the gap and above the vibrations, and the polarisability is by Clausius and Mossotti's relation. A single permittivity is a mean over directions, and the single index and the reflectance follow from the mean electronic permittivity. The principal indices are listed lowest first, and the birefringence is their spread.", "Tensors have x along a and y in the plane of a and b, and a Born tensor is that of the atom at its site's listed position, with a row for each direction of the field.", "The listed frequencies are harmonic, at Γ and transverse, with each degenerate set given once. Stability away from Γ wasn't calculated.", "The remaining notes are on the crystal's structure and ground state.", "The gap in r²SCAN is typically 20 to 30% too narrow, by our tests."], "values": {"static_permittivity": 6.2, "electronic_permittivity": 2.2, "ionic_permittivity": 4.0, "refractive_index": 1.48, "principal_refractive_indices": [1.425, 1.512, 1.512], "birefringence": 0.087, "reflectance_below_the_gap": 0.038, "electronic_polarisability_Å3_per_formula_unit": 8.74, "static_permittivity_tensor": [[6.02, 0, 0], [0, 6.02, 0], [0, 0, 6.57]], "electronic_permittivity_tensor": [[2.29, 0, 0], [0, 2.29, 0], [0, 0, 2.03]], "born_charges_e": [{"site": "K", "mean": 1.17, "tensor": [[1.24, 0, 0], [0, 1.12, -0.02], [0, 0.03, 1.15]]}, {"site": "C", "mean": 1.98, "tensor": [[2.94, 0, 0], [0, 2.94, 0], [0, 0, 0.05]]}, {"site": "O", "mean": -1.44, "tensor": [[-2.37, 0, 0], [0, -1.14, -0.03], [0, -0.02, -0.8]]}, {"site": "F", "mean": -1.17, "tensor": [[-1.21, 0.02, 0], [-0.02, -1.21, 0], [0, 0, -1.1]]}], "infrared_active_frequencies_cm-1": [83, 116, 116, 122, 147, 167, 180, 230, 257, 264, 684, 868, 1382], "permittivity_that_each_adds": [0.1, 0.1, 0.0, 1.13, 0.12, 1.67, 0.19, 0.18, 0.07, 0.26, 0.0, 0.0, 0.17], "other_optical_frequencies_cm-1": [75, 107, 117, 128, 132, 147, 152, 163, 172, 185, 218, 228, 682, 868, 1048, 1048, 1412], "highest_polar_longitudinal_frequency_cm-1": 1459}, "structure": {"cell": {"a": 7.421, "c": 16.106}, "sites": [["K", "18e", 0.4305, 0, 0.25], ["C", "6a", 0, 0, 0.25], ["O", "18e", 0.8254, 0, 0.25], ["F", "6b", 0, 0, 0]], "relaxed_in": "r²SCAN", "starting_structure": "a measured one from the Crystallography Open Database"}, "ground_state": {"method": "r²SCAN", "program": "dft", "energy_above_hull_meV_per_atom": 3, "magnetic_order": "none"}, "notes_on_the_results": {"notes": ["Of the 4.00 that the ions add to the mean permittivity, 1.67 comes from the vibration at 167 cm⁻¹ (kinetic energy 54% K and 36% O) and 1.13 from that at 122 cm⁻¹ (55% O and 35% K). The lowest vibration that adds 0.1 or more is at 116 cm⁻¹ (72% O and 24% K), and adds 0.10. The polar vibrations' mean frequency, weighted by what each adds and taken over inverse squares, is 155 cm⁻¹. That leaves out those under 116 cm⁻¹, which together add only 0.10.", "The lowest optical vibration's kinetic energy is 92% K, and the highest one's 73% C and 27% O.", "The structure's symmetry forbids piezoelectricity."]}, "run_times": {"this_property": ["r²SCAN DFPT Γ-point phonons, permittivity and Born charges with their ground state (16 atoms, 50 k-points, further k-points of its own for the field's response): 29 s on 16 vCPUs (AMD EPYC)."]}}